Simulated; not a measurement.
{"formula": "MnMoO4", "space_group": "P2/c", "property": "relaxed structure and ground state", "method": {"name": "PBEsol", "program": "dft", "in_general": "The crystal is relaxed with density functional theory in a plane-wave PAW code, using PBEsol, a GGA functional, with spin. DFT starts from a learned potential's guess (PET-MAD or PET-OMat) where that lies near the starting structure, and from the starting structure too where the guess goes far. A few collinear magnetic orders are tried wherever a moment survives, and the relaxation keeps the starting symmetry unless such an order lowers it. All this is at 0 K, for perfectly ordered crystals, without zero-point energy, spin–orbit coupling, a Hubbard U or long-range dispersion forces.", "caveats": ["This is the dense wolframite form. The usual form is in C2/m, and is calculated apart."]}, "values": {"volume_Å3_per_atom": 10.7, "density_g_per_cm3": 5.56, "formation_energy_eV_per_atom": -1.868, "band_gap_eV": 0.53, "least_direct_gap_eV": 0.65, "magnetic_order": "antiferromagnetic", "net_spin_moment_μB_per_formula_unit": 0.0, "largest_atomic_spin_moment_μB": 3.57}, "structure": {"cell": {"a": 4.63, "b": 5.631, "c": 4.926, "beta": 90.58}, "sites": [["Mn", "2e", 0, 0.1716, 0.25], ["Mo", "2f", 0.5, 0.679, 0.25], ["O", "4g", 0.2374, 0.1212, 0.5949], ["O", "4g", 0.2773, 0.3898, 0.0659]], "relaxed_in": "PBEsol", "starting_structure": "a calculated one from the Materials Project", "before_relaxation": {"space_group": "P2/c", "cell": {"a": 4.749, "b": 5.729, "c": 4.951, "beta": 90.59}, "sites": [["Mn", "2e", 0, 0.182, 0.25], ["Mo", "2f", 0.5, 0.6852, 0.25], ["O", "4g", 0.2451, 0.1232, 0.6006], ["O", "4g", 0.2846, 0.3942, 0.0577]]}}, "notes_on_the_results": {"notes": ["Relaxed MnMoO₄: space group P2/c, 12 atoms in the primitive cell, 10.70 Å³ per atom, 5.56 g/cm³", "Neighbours: Mn has 6 O (2 at 2.00, 2 at 2.03 and 2 at 2.13 Å) [MnO₆ octahedron, angles 78 to 104°]. Mo has 6 O (2 at 1.82, 2 at 1.92 and 2 at 2.13 Å) [MoO₆ octahedron, uneven bonds, angles 76 to 104°]. O1 has 1 Mo at 1.82 Å and 2 Mn at 2.03 and 2.13 Å. O2 has 2 Mo at 1.92 and 2.13 Å and 1 Mn at 2.00 Å. The shortest Mn–Mn distance is 3.13 Å, Mo–Mo 3.18 Å and Mn–Mo 3.47 Å.", "Formation energy: −1.868 eV per atom, from α-Mn (space group I-43m, taken as ferrimagnetic, unlike the real metal), bcc Mo (space group Im-3m) and O₂ molecules.", "Magnetism: antiferromagnetic, with no net moment. Spins are parallel out to 4.44 Å, and opposed in all of the Mn–Mn pairs at 4.63 Å and in none at 4.93 Å. The spins form alternating (100) layers, 4.6 Å apart. The moments within atomic spheres, whose radii are about 0.4 of each atom's shortest bond and so grow with it, are Mn ±3.57 μB.", "This is the lowest state found from 14 collinear starts. On the structure relaxed from parallel spins, rougher runs with fewer k-points give the states these energies in meV per Mn, by the share of Mn–Mn pairs that are opposed: this order (none at 3.17 Å, none at 4.42 Å and all at 4.67 Å), −96; half at 3.17 Å, half at 4.42 Å and half at 4.67 Å, −81; half at 3.17 Å, half at 4.42 Å and all at 4.67 Å, −80; half at 3.17 Å, half at 4.42 Å and none at 4.67 Å, −79; all at 3.17 Å, all at 4.42 Å and none at 4.67 Å, −71; parallel, 0. With each relaxed and with the full k-points, this state lies 105 meV per Mn below parallel spins. The list leaves out further states, from −78 up. In the list, the state at 0 is a metal.", "Band gap (PBEsol): 0.53 eV, indirect. The least direct gap is 0.65 eV. That is in the zone of the magnetic cell, which is twice as large as the crystal's primitive cell and folds its bands."]}, "run_times": {"this_calculation": ["PBEsol single point, 14 runs (spin-polarised): from 9 s (12 atoms, 72 k-points) to 28 s (24 atoms, 72 k-points, light settings) on 4 vCPUs (Intel Xeon), summing to 4.3 min.", "PBEsol single point, 8 runs (spin-polarised): from 7 s (24 atoms, 72 k-points, light settings) to 17 s (48 atoms, 36 k-points, light settings) on 16 vCPUs, summing to 88 s.", "PBEsol relaxation, 3 runs (spin-polarised): from 7 s (12 atoms, 300 k-points, 2 steps) to 19 s (12 atoms, 150 k-points, 8 steps) on 16 vCPUs, summing to 39 s.", "PBEsol single point with band energies, 3 runs (24 atoms, 150 k-points, spin-polarised): from 10 s (bands at 17 k-points) to 22 s (bands at 163 k-points) on 16 vCPUs (AMD EPYC), summing to 46 s.", "Together these used 63 vCPU-minutes."]}}